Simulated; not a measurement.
{"formula": "Ag2SnTe2Se", "space_group": "Cmc2_1", "property": "surface energy and band edges", "of": {"face": "(1 0 0)", "termination": "Te, with Ag at 0.16 Å beneath it as cut"}, "method": {"name": "r²SCAN+rVV10 on a slab, with HSE06 for the band edges that are marked so", "program": "dft", "known_error": "In our tests on ten faces, ionisation energies were on average 0.4 eV off in HSE06 and 0.8 in r²SCAN, and up to 1.1 and 1.7 too low (MgO), and seven faces' affinities 0.3 and 0.4 eV off on average, and up to 0.9 and 1.2; the surface energy is untested."}, "notes": ["The cut breaks 7.2 Ag–Te (2.79 Å) bonds per nm², for the two new faces together.", "The slab is bare and stoichiometric. A learned potential (PET-OMat) chose its cut and starting positions, from which r²SCAN+rVV10 relaxed it, with its middle held. A reconstruction may have been missed.", "The remaining notes are on the crystal's structure and ground state.", "The ground state's two gaps alone don't show whether spin–orbit coupling has inverted the bands.", "r²SCAN+rVV10 puts Cu's and Ag's filled d levels too high, so such a compound's gap is typically 0.6 to 1.1 eV too narrow, and can close."], "caution": "Some of these results are doubtful; see the notes after them.", "values": {"surface_energy_J_per_m2": 0.25, "ionisation_energy_eV": 5.05, "electron_affinity_eV": 4.88, "ionisation_energy_hse06_eV": 5.29, "electron_affinity_hse06_eV": 4.75, "gap_at_face_eV": 0.17, "tensile_surface_stress_averaged_over_directions_N_per_m": 0.1, "outer_atoms_move_out_from_slab_middle_A": {"Te": 0.07}}, "structure": {"cell": {"a": 13.449, "b": 7.629, "c": 7.246}, "sites": [["Ag", "8b", 0.1559, 0.1683, 0], ["Sn", "4a", 0, 0.3402, 0.494], ["Te", "8b", 0.1681, 0.1746, 0.379], ["Se", "4a", 0, 0.3385, 0.8631]], "relaxed_in": "r²SCAN+rVV10", "starting_structure": "a calculated one from the Alexandria database", "slab": {"atoms": 36, "thickness_A": 20.2, "surface_cell": {"a": 7.25, "b": 7.63, "gamma": 90.0}}}, "ground_state": {"method": "r²SCAN+rVV10", "program": "dft", "energy_above_hull_meV_per_atom": 58, "magnetic_order": "none"}, "notes_on_the_results": {"notes": ["The values leave out spin–orbit coupling, which takes the crystal's gap from 0.17 to 0.08 eV, and can move both band edges. If it inverts the bands, the real face may have states that cross the gap."]}, "run_times": {"this_property": ["The learned potential PET-OMat, first guess at the structure, which DFT may not use (12 atoms): 8 s on 4 vCPUs (AMD EPYC).", "The learned potential PET-OMat, screening and relaxations of candidate slabs, 4 runs (at most 128 atoms): from 44 s (1 face) to 6.0 min (12 faces) on 16 vCPUs, summing to 9.2 min.", "r²SCAN+rVV10 relaxation in a fixed cell (24 atoms, 12 k-points, cell with vacuum, 6 steps): 91 s on 4 vCPUs (AMD EPYC 9R45).", "r²SCAN+rVV10 relaxation in a fixed cell (36 atoms, 12 k-points, cell with vacuum, 4 steps): 5 s on one H100 GPU.", "r²SCAN+rVV10 single point, 8 runs: from 24 s (12 atoms, 80 k-points) to 4.5 min (12 atoms, 672 k-points) on 4 vCPUs, summing to 14 min.", "r²SCAN+rVV10 single point, 2 runs (cell with vacuum): 2.3 min (36 atoms, 64 k-points) and 4.6 min (60 atoms, 48 k-points) on 16 vCPUs (AMD EPYC).", "r²SCAN+rVV10 single point (60 atoms, 12 k-points, cell with vacuum): 6 s on one H100 GPU.", "r²SCAN+rVV10 single point with band energies, 2 runs: 38 s (12 atoms, 64 k-points, bands at 1 k-point) and 2.9 min (36 atoms, 16 k-points, bands at 16 k-points, cell with vacuum) on 4 vCPUs (Intel Xeon).", "HSE06 single point with band energies (12 atoms, 48 k-points, bands at 2 k-points): 45 s on 16 vCPUs (Intel Xeon).", "HSE06 single point (12 atoms, 48 k-points): 9.0 min on 16 vCPUs (AMD EPYC 7R43).", "HSE06 single point with band energies (12 atoms, 48 k-points, bands at 4 k-points): 3.1 min on 16 vCPUs (AMD EPYC).", "r²SCAN+rVV10 single point with band energies (12 atoms, 48 k-points, bands at 1 k-point): 23 s on 4 vCPUs (Intel Xeon).", "r²SCAN+rVV10 single point with band energies, 2 runs (36 atoms, 16 k-points, bands at 16 k-points, cell with vacuum): 76 to 90 s each on 16 vCPUs (Intel Xeon).", "r²SCAN+rVV10 single point, 2 runs: 36 s (24 atoms, 9 k-points, cell with vacuum) and 46 s (12 atoms, 96 k-points) on 4 vCPUs (Intel Xeon).", "r²SCAN+rVV10 single point, 7 runs (cell with vacuum): from 9 s (24 atoms, 9 k-points) to 6.0 min (60 atoms, 48 k-points) on 16 vCPUs (Intel Xeon), summing to 9.8 min.", "HSE06 single point, 2 runs (24 atoms, 9 k-points, cell with vacuum): 82 s to 2.8 min each on 16 vCPUs (Intel Xeon).", "r²SCAN+rVV10 relaxation in a fixed cell, 4 runs (12 k-points, cell with vacuum): from 49 s (24 atoms, 7 steps) to 1.7 min (36 atoms, 10 steps) on 16 vCPUs (Intel Xeon), summing to 5.1 min.", "Together these used 15 vCPU-hours and 11 s of an H100.", "These runs were for 6 cuts of its faces together."]}}